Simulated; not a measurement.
{"formula": "RaSiO3", "space_group": "P2_12_12_1", "property": "refractive index and optical absorption", "method": {"name": "r²SCAN by independent particles, moved to HSE06's gap, without excitons, local fields, phonons or spin–orbit coupling", "program": "dft", "known_error": "In our tests on 54 crystals with direct gaps over 1.2 eV, it missed the refractive index measured below the gap by 3% on average, while Abbe numbers were about a quarter too high, and absorption near the edge was often only half the measured."}, "notes": ["The remaining notes are on the crystal's structure and ground state.", "Nearly all the compounds of Ra from which the hull is built are copies of like elements' compounds, so a missing competing phase is likelier than usual.", "The gap in r²SCAN is typically 20 to 30% too narrow, by our tests."], "structure": {"cell": {"a": 4.68, "b": 5.761, "c": 12.656}, "sites": [["Ra", "4a", 0.2319, 0.1923, 0.1443], ["Si", "4a", 0.1791, 0.7933, 0.9271], ["O", "4a", 0.1664, 0.276, 0.5413], ["O", "4a", 0.2415, 0.6039, 0.8374], ["O", "4a", 0.2428, 0.059, 0.8979]], "relaxed_in": "r²SCAN", "starting_structure": "a guess, made by putting other elements into another crystal's structure, with its cell estimated from like compounds, by learned potentials and a fit to DFT's volumes"}, "values": {"refractive_index_at_long_wavelengths": 1.68, "electronic_permittivity": 2.83, "refractive_index_at_589_nm": 1.7, "refractive_index_at_589_nm_by_polarisation": {"along a": 1.69, "along b": 1.7, "along c": 1.71}, "birefringence_at_long_wavelengths": 0.016, "birefringence_at_589_nm": 0.018, "abbe_number": 63, "onset_of_direct_absorption_at_1_per_μm_eV": 6.45, "onset_above_band_gap_eV": 0.69, "onset_of_direct_absorption_at_10_per_μm_eV": 7.26, "direct_absorption_at_589_nm_per_μm": 0, "efficiency_of_an_ideal_solar_cell_0.5_μm_thick_by_direct_absorption_percent": 0.0}, "ground_state": {"method": "r²SCAN", "program": "dft", "energy_above_hull_meV_per_atom": 0, "magnetic_order": "none"}, "notes_on_the_results": {"notes": ["Every transition is moved up by 0.99 eV, which makes the least direct gap 5.88 eV, as in HSE06. The band gap in HSE06 is 5.76 eV, and without phonons nothing is absorbed between the two.", "The transition across r²SCAN's least direct gap, at Γ, is weak: its Kane energy 2|p|²/m is 0.37 eV, as a mean over polarisations (0.00 along a, 1.1 along b and 0.00 along c). The first transition at that point whose mean Kane energy is 1 eV or more lies 0.70 eV higher.", "Direct absorption that is under 1 per μm, but can still matter in a thick piece, begins at the least direct gap of 5.88 eV.", "Some polarisation reaches 1 per μm at 6.12 eV, and at 6.66 eV all of them do, a spread of 0.54 eV. By axis, it is first reached at 6.44 eV along a, 6.12 eV along b and 6.66 eV along c.", "Up to 13 eV, the mean ε₂, smoothed by 0.1 eV, has peaks of 2.7 at 9.7 eV and 3.0 at 10.8 eV.", "The onsets share the error of HSE06's gap. In our tests on crystals other than halides to which it gave 4 to 6 eV, HSE06 missed 14 measured band gaps by 0.4 eV on average, nearly always too narrow, and 28 edges of absorption by as much, either way."]}, "run_times": {"this_property": ["HSE06 single point with band energies (20 atoms, 18 k-points, bands at 8 k-points): 30 s on 32 vCPUs (Intel Xeon).", "r²SCAN single point with independent-particle optics, 2 runs (20 atoms, 60 k-points): 65 s (1 k-point for the optics, 62 empty bands) and 16 min (89 empty bands, k·p interpolation between the k-points) on 4 vCPUs (Intel Xeon).", "Together these used 85 vCPU-minutes."]}}